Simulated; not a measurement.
{"formula": "BaZrGe2O7", "space_group": "C2", "property": "Seebeck coefficient against doping and temperature", "of": {"carriers": "holes"}, "method": {"name": "Boltzmann equation at a constant relaxation time, on HSE06's bands with spin–orbit coupling, as our own script fitted them to its levels and r²SCAN's", "program": "The DFT code and BoltzTraP2 26.3.1", "known_error": "In our only tests with gaps over 1 eV in r²SCAN, on three oxides and TiCoSb, whose gaps reach 2.2 eV, it fell short of all 14 measured coefficients, typically by a third."}, "notes": ["BoltzTraP2 interpolated the bands from 234 k-points that symmetry leaves distinct, and misses further points near the edges by about 1 meV.", "Each mass is that of one parabolic band with as many holes and the same conductivity or Seebeck coefficient.", "The values without an axis are for grains of all orientations side by side. In so low a symmetry the axes are the conductivity's principal ones, which are found anew at each doping and temperature.", "While one sign of carrier conducts, the coefficient depends on how the relaxation time changes with energy, and not on its length. The second set of values has scattering in proportion to the density of states, which in doped crystals missed measurements by more, nearly always falling short, and sometimes had the wrong sign.", "Doping only moves the Fermi level in the static crystal's bands, which is crude at 10²¹ per cm³. Phonon drag and polarons are left out, and whether the crystal can be so doped or so heated isn't calculated.", "The remaining notes are on the crystal's structure and ground state.", "The gap in r²SCAN is typically 20 to 30% too narrow, by our tests."], "caution": "Some of these results are doubtful; see the notes after them.", "structure": {"cell": {"a": 7.39, "b": 8.972, "c": 4.878, "beta": 98.95}, "sites": [["Ba", "2a", 0, 0, 0], ["Zr", "2a", 0, 0.587, 0], ["Ge", "4c", 0.2139, 0.2656, 0.433], ["O", "2b", 0, 0.1872, 0.5], ["O", "4c", 0.1349, 0.7664, 0.2594], ["O", "4c", 0.1669, 0.4296, 0.2391], ["O", "4c", 0.2057, 0.628, 0.7733]], "relaxed_in": "r²SCAN", "starting_structure": "a calculated one from the Alexandria database"}, "values": {"net_doping_per_cm3": [1e+18, 1e+19, 1e+20, 1e+21], "seebeck_coefficient_microvolt_per_K": {"300 K": [664, 466, 275, 121], "600 K": [771, 573, 376, 189], "900 K": [818, 619, 421, 226]}, "seebeck_coefficient_with_scattering_by_density_of_states_microvolt_per_K": {"300 K": [573, 376, 186, 38], "600 K": [686, 488, 291, 110], "900 K": [749, 551, 353, 162]}, "seebeck_coefficient_by_axis_microvolt_per_K": {"best conducting": {"300 K": [665, 467, 276, 122], "600 K": [771, 573, 376, 188], "900 K": [815, 617, 418, 223]}, "second": {"300 K": [646, 449, 257, 103], "600 K": [750, 552, 355, 169], "900 K": [801, 603, 405, 211]}, "third": {"300 K": [738, 540, 346, 159], "600 K": [824, 626, 427, 232], "900 K": [859, 660, 462, 264]}}, "conductivity_over_relaxation_time_1e18_per_ohm_m_s": {"300 K": [0.012, 0.12, 1.2, 9.4], "600 K": [0.0077, 0.077, 0.76, 6.6], "900 K": [0.0053, 0.053, 0.53, 4.8]}, "conductivity_over_relaxation_time_by_axis_1e18_per_ohm_m_s": {"best conducting": {"300 K": [0.022, 0.21, 2.1, 17], "600 K": [0.014, 0.14, 1.3, 12], "900 K": [0.0094, 0.094, 0.93, 8.5]}, "second": {"300 K": [0.013, 0.12, 1.2, 8.3], "600 K": [0.0067, 0.067, 0.66, 5.4], "900 K": [0.0043, 0.043, 0.42, 3.7]}, "third": {"300 K": [0.0025, 0.026, 0.27, 3.2], "600 K": [0.0027, 0.027, 0.27, 2.7], "900 K": [0.0023, 0.023, 0.23, 2.2]}}, "fermi_level_below_the_valence_band_top_eV": {"300 K": [-0.13, -0.07, -0.01, 0.08], "600 K": [-0.34, -0.22, -0.1, 0.03], "900 K": [-0.58, -0.4, -0.22, -0.03]}, "conductivity_mass_in_electron_masses": {"300 K": [2.3, 2.3, 2.4, 3.0], "600 K": [3.7, 3.7, 3.7, 4.3], "900 K": [5.3, 5.3, 5.4, 5.8]}, "seebeck_mass_in_electron_masses": {"300 K": [3.7, 3.8, 3.9, 4.5], "600 K": [4.3, 4.3, 4.3, 4.4], "900 K": [4.1, 4.1, 4.1, 4.0]}, "highest_power_factor_over_relaxation_time_1e10_W_per_m_K2_s": {"300 K": 14, "600 K": 24, "900 K": 25}, "doping_at_that_power_factor_per_cm3": {"300 K": 7e+20, "600 K": 1e+21, "900 K": 1e+21}, "seebeck_coefficient_at_that_power_factor_microvolt_per_K": {"300 K": 138, "600 K": 189, "900 K": 226}, "gap_of_these_bands_eV": 5.62}, "ground_state": {"method": "r²SCAN", "program": "dft", "energy_above_hull_meV_per_atom": 49, "magnetic_order": "none"}, "notes_on_the_results": {"notes": ["The bands are r²SCAN's, corrected by a fit to HSE06's own levels at 54 k-points. Near the edges the fit misses a point that is left out of it by about 2 meV, on average.", "The bands have a gap of 5.62 eV, against a gap of 4.50 eV in r²SCAN with spin–orbit coupling.", "Within 0.3 eV of their top, the valence bands have maxima at the zone-boundary point k = (0, 1, 0.5) (one valley), at Γ (one valley, 0.06 eV lower) and at Γ (one valley, 0.16 eV lower). Here k is in the reciprocal axes of the conventional cell. Valleys with a barrier of under 15 meV between them count as one.", "The highest power factor is sought among the dopings of 10¹⁷ to 10²¹ per cm³ that give the coefficient the carriers' own sign, and leave the Fermi level within 0.5 eV of the gap. At 600 and 900 K it is still rising at one of those limits."]}, "run_times": {"this_property": ["r²SCAN+SOC single point with band energies, 5 runs (11 atoms, 64 k-points): from 15 s (bands at 11 k-points) to 45 s (bands at 78 k-points) on 16 vCPUs, summing to 2.5 min.", "Gaussian-process model of a hybrid's correction to the bands, 3 runs: 2 to 3 s each on 4 vCPUs (AMD EPYC), summing to 7 s.", "HSE06+SOC single point with band energies, 2 runs (11 atoms, 24 k-points, light settings): 86 s (bands at 24 k-points) and 2.7 min (bands at 19 k-points) on 16 vCPUs.", "BoltzTraP2, band interpolation and Boltzmann transport (11 atoms, 20 bands, 234 irreducible k-points): 10 s on 4 vCPUs (AMD EPYC).", "BoltzTraP2, band interpolation and search for valleys (11 atoms, 20 bands, 234 irreducible k-points): 4 s on 4 vCPUs (AMD EPYC).", "Together these used 1.8 vCPU-hours."]}}